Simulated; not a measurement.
{"formula": "Pr3OsO7", "space_group": "Cmcm", "property": "surface energy and band edges", "of": {"face": "(1 1 0)", "terminations": ["half a plane of O, with O at 0.20 Å beneath it as cut", "half a plane of O, with 3 O at 1.51 Å beneath it as cut"]}, "method": {"name": "r²SCAN on a slab, with HSE06 for the band edges that are marked so", "program": "our DFT code"}, "notes": ["The cut leaves half of one plane on each side, and a face that ends in a whole plane can have very different values.", "The cut breaks 15.8 Pr–O (2.31 to 2.75 Å) and 2.0 Os–O (1.97 Å) bonds per nm², for the two new faces together.", "The slab's two sides differ, so its energy and stress are their means, and any pair of numbers is in the order of the terminations.", "The slab is bare and stoichiometric. A learned potential (PET-OMat) chose its cut and starting positions, from which r²SCAN relaxed it, with its middle held.", "The values leave out spin–orbit coupling.", "The remaining notes are on the crystal's structure and ground state.", "Pr is calculated as trivalent, with its 4f electrons held in the core, so their moment and levels are left out. Its PAW file is pslibrary's, regenerated with an added f projector that was set by agreement with VASP.", "Pr's filled 4f level can really lie above the anions' bands, and narrow the gap greatly.", "With spin–orbit coupling a gap in r²SCAN is usually too narrow, so it needn't be nearer the real one than the gap without.", "The ground state's values with spin–orbit coupling are our DFT code's without it, plus the changes that VASP finds in r²SCAN, since our DFT code can't add it with our PAW files that hold 4f electrons in the core.", "The magnetic orders were compared without spin–orbit coupling, which is strong on Os, and can change which is lowest.", "r²SCAN can choose the wrong magnetic order, or give one to a crystal that really has none."], "caution": "Some of these results are doubtful; see the notes after them.", "values": {"mean_surface_energy_J_per_m2": null, "ionisation_energy_eV": null, "electron_affinity_eV": null}, "structure": {"cell": {"a": 11.078, "b": 7.501, "c": 7.592}, "sites": [["Pr", "4a", 0, 0, 0], ["Pr", "8g", 0.2229, 0.3078, 0.25], ["Os", "4b", 0, 0.5, 0], ["O", "4c", 0, 0.4271, 0.25], ["O", "8g", 0.1313, 0.0282, 0.25], ["O", "16h", 0.124, 0.3157, 0.5381]], "relaxed_in": "r²SCAN", "starting_structure": "a calculated one from the Materials Project", "slab": {"atoms": 88, "thickness_A": 24.8, "surface_cell": {"a": 6.69, "b": 7.59, "gamma": 90.0}}}, "ground_state": {"method": "r²SCAN", "program": "our DFT code", "energy_above_hull_meV_per_atom": 0, "magnetic_order_without_4f_moments": "antiferromagnetic"}, "notes_on_the_results": {"notes": ["The slab, or the cell that it's set against, may not have kept the crystal's state of spins and orbitals, since the slab has under a quarter of that cell's gap. So its figures are unreliable, and none is given as a value.", "The remaining notes are on the crystal's structure and ground state.", "The ground state's band edges weren't searched for again with spin–orbit coupling, so its gap with that may be too wide.", "Without a U, the gap in r²SCAN of a compound with moments on an open d shell can be several times too narrow."], "on_the_method": {"known_error": "None applies, since it gives no value."}}, "run_times": {"this_property": ["The learned potential PET-OMat, first guess at the structure, which DFT may not use (44 atoms): 11 s on 4 vCPUs (AMD EPYC).", "The learned potential PET-OMat, screening and relaxations of candidate slabs, 4 runs: from 2.5 min (at most 96 atoms, 1 face) to 14 min (at most 200 atoms, 8 faces) on 16 vCPUs (AMD EPYC), summing to 28 min.", "Our DFT code, r²SCAN single point, 22 runs (spin-polarised): from 21 s (44 atoms, 18 k-points) to 14 min (264 atoms, 4 k-points, cell with vacuum) on 16 vCPUs, summing to 96 min.", "Our DFT code, r²SCAN single point (132 atoms, 45 k-points, spin-polarised, cell with vacuum): 14 min on 32 vCPUs (AMD EPYC).", "Our DFT code, r²SCAN relaxation in a fixed cell, 6 runs (spin-polarised, cell with vacuum): from 1.7 min (44 atoms, 9 k-points, 7 steps) to 34 min (176 atoms, 4 k-points, 18 steps) on 16 vCPUs (AMD EPYC), summing to 65 min.", "Our DFT code, r²SCAN relaxation in a fixed cell, 2 runs (264 atoms, 4 k-points, spin-polarised, cell with vacuum, 10 steps): 13 to 14 min each on 32 vCPUs (AMD EPYC).", "Our DFT code, r²SCAN single point with band energies, 5 runs (spin-polarised): from 20 s (44 atoms, 12 k-points, bands at 1 k-point) to 33 min (264 atoms, 4 k-points, bands at 14 k-points, cell with vacuum) on 16 vCPUs (AMD EPYC), summing to 80 min.", "Our DFT code, HSE06 single point with band energies (44 atoms, 12 k-points, bands at 5 k-points, spin-polarised): 12 min on 32 vCPUs (AMD EPYC).", "Our DFT code, HSE06 single point, out of memory, 2 runs (176 atoms, 4 k-points, spin-polarised, cell with vacuum): 41 s to 2.5 min each on 16 vCPUs (AMD EPYC).", "Our DFT code, HSE06 single point, unfinished (88 atoms, 6 k-points, spin-polarised, cell with vacuum): 5.0 h on 32 vCPUs (AMD EPYC).", "Our DFT code, HSE06 single point (44 atoms, 9 k-points, spin-polarised, cell with vacuum): 63 min on 16 vCPUs (AMD EPYC).", "Together these used 278 vCPU-hours.", "These runs were for 4 cuts of its faces together."]}}